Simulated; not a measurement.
{"formula": "SnTaO3", "space_group": "C2", "property": "orbital make-up of the electronic states", "method": {"name": "r²SCAN, with Löwdin's projections of the states", "program": "our DFT code", "known_error": "In our tests on 61 crystals, our DFT code and VASP agreed within 0.05 eV on a centre and 1 point on a share nine times in ten, but another choice of orbitals often changes a share by 10 to 60% of itself, and typically moves a centre by 0.1 eV, or by 0.3 for an early metal's d and 0.7 for a metal's p."}, "notes": ["Our DFT code projects the states on free atoms' orbitals, made orthogonal by Löwdin's method, and our own script averages over energy, so counts and shares are approximate.", "A shell's centre is the mean energy of the middle 80% of its filled states, over all its element's atoms, and its marks are the means around their 10% and 90% points. Its count includes its share of the bonds, so a formally empty shell has one too.", "What a shell has below the lowest energy that is counted, as in the 2s bands of N, O and F, is left out, so its count can be short.", "Energies are from the Fermi level, and states are counted down to −12 eV, or −17 for Sn 5s. A shell may have gaps between its marks, so its centre is a mean and needn't be a level. Weight in a distant band can pull a mark far out, and the centre too.", "Densities of states are of both spins, and are converged to about 5%, except beside narrow peaks and in dips. Those at the Fermi level are averaged over about 0.1 eV, so beside a steep edge they take in its tail.", "The rest of the states lies in shells that aren't named, such as most elements' outer s, or in no orbital, as between the atoms. Most metals' empty p shells aren't projected on, so their neighbours' counts and shares take in part of that weight.", "These states are calculated without spin–orbit coupling, which would split Sn 5p and Ta 5d."], "caution": "The crystal's structure or ground state is in some doubt; see the notes after the results.", "values": {"filled_shells": {"Sn 5s": {"electrons_per_atom": 1.5, "centre_eV": -6.18, "lower_mark_eV": -8.5, "upper_mark_eV": -2.2}, "Sn 5p": {"electrons_per_atom": 1.8, "centre_eV": -2.49, "lower_mark_eV": -6.9, "upper_mark_eV": -0.4}, "Ta 5d": {"electrons_per_atom": 2.3, "centre_eV": -5.68, "lower_mark_eV": -7.0, "upper_mark_eV": -3.5}, "O 2p": {"electrons_per_atom": 4.9, "centre_eV": -4.37, "lower_mark_eV": -6.7, "upper_mark_eV": -2.6}}, "states_at_the_fermi_level_per_eV_per_atom": 0.009, "mean_states_per_eV_per_atom_in_ranges_from_the_fermi_level": {"−1.5 to 0 eV": 0.15, "−0.3 to 0 eV": 0.077, "0 to 0.3 eV": 0.004, "0 to 1.5 eV": 0.028}, "shares_at_the_fermi_level_percent": {"Sn 5p": 89, "O 2p": 8, "Ta 5d": 1, "Sn 5s": 1, "the rest": 1}, "states_at_the_fermi_level_per_eV_per_atom_of_its_element": {"Sn 5s": 0.0, "Sn 5p": 0.04, "Ta 5d": 0.001, "O 2p": 0.001}}, "structure": {"cell": {"a": 5.303, "b": 9.185, "c": 7.049, "beta": 103.35}, "sites": [["Sn", "2a", 0, 0, 0], ["Sn", "2a", 0, 0.3326, 0], ["Ta", "2b", 0, 0.1632, 0.5], ["Ta", "2b", 0, 0.5016, 0.5], ["O", "4c", 0.0486, 0.3298, 0.3336], ["O", "4c", 0.1436, 0.0267, 0.3299], ["O", "4c", 0.1517, 0.6284, 0.3395]], "relaxed_in": "r²SCAN", "starting_structure": "a calculated one from the Alexandria database"}, "ground_state": {"method": "r²SCAN", "program": "our DFT code", "energy_above_hull_meV_per_atom": 108, "magnetic_order": "none"}, "notes_on_the_results": {"notes": ["Within 1.5 eV of the Fermi level the density of states, per eV and atom and averaged over about 0.1 eV, is highest (0.29) at −0.75 eV. It stays above half of that from −1.18 to −0.48 eV. Within 1.5 eV of the Fermi level it is lowest (0.004) at +0.10 eV.", "The remaining notes are on the crystal's structure and ground state.", "The ground state's bands, in r²SCAN, touch or overlap only slightly, and that functional can close a real gap."]}, "run_times": {"this_property": ["Our DFT code, r²SCAN single point with density of states (10 atoms, 320 k-points, 2,250-point k-mesh for the density of states): 86 s on 16 vCPUs (Intel Xeon)."]}}